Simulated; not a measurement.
{"step": "Ni(dmap)* → Ni(CH3N(CH3)CHCH(CH3)O)* + H*", "abbreviations": {"dmap": "1-dimethylamino-2-propoxide, C5H12NO"}, "face": "NiSi₂(111)", "about": "Part of a network of reactions for the thermal atomic layer deposition of NiSi2 on itself. The slab was cut from the crystal at rev-vdW-DF2's lattice (a = 5.437 Å), and is 10.9 Å thick, with its lowest 50% of atoms held and Si outermost. In rev-vdW-DF2 it had the lowest surface energy of 18 endings of 9 low-index faces that aren't polar, each in its smallest cell, at chemical potentials midway between those of the film's equilibria with its two neighbouring solids. In rev-vdW-DF2's tests of this slab with Cl, CO and an adatom, a finer k-mesh than the energies' moved an energy of adsorption by up to 0.02 eV (2.5%), a wider cell (where the site was the same) by 0.009 eV (1.1%), and more held layers by 0.01 eV (1.2%), where the percentages are of those energies' mean size.", "method": "Plane-wave PAW DFT in our DFT code. rev-vdW-DF2 made the structures and vibrations, from starts that learned potentials proposed, and r²SCAN+rVV10, optB88-vdW and RPBE are single points on those structures. optB88-vdW is close kin to rev-vdW-DF2, so their agreement shows little, and RPBE has no dispersion, so it binds large fragments too weakly. A star marks what is adsorbed. Each fragment is alone in its cell on a clean face, where a film that grows is crowded and rough. Energies are electronic, with no zero-point energy unless they say so. The slab is Ni36Si72, with its lowest 54 atoms held, in a cell of 1.15 nm² by 30 Å, with a dipole correction. Its k-mesh is 2×2 shifted for structures and 3×3 shifted for energies, which are extrapolated from a Gaussian smearing of 0.2 eV. Each energy had a search for lower electronic states. rev-vdW-DF2's also tested for a magnet, and the other methods have spin only where it found one. Wavenumbers are with the slab held still, so by the reduced mass the stretch of a bond to one of its atoms is too low, by up to about half where that atom is much the lighter. Reactants and products are each at their lowest found, and apart, from runs that aren't among those timed here. Atoms count as bonded within 1.22 times the sum of their covalent radii plus 0.1 Å, and hollows of different stacking aren't told apart.", "search": "The learned potential PET-MAD began 18 scans and 40 guesses with the bonds half made, and refined the lowest, which it also tried at 24 other places. Another learned potential climbed from 32 copies of the lowest tops. DFT tried 3 of the lowest paths, and a lower one may exist. Moves between sites and conformers are taken to be faster than the step. One calculator jumped between all these structures, which is the likely cause of any warning on its trajectory's energy.", "known_errors": ["Against 15 barriers of small molecules on Ru, Rh, Ir and NiAl, derived from measurements (three are those of functionals that match molecular beams, one of them RPBE), the mean absolute error was 0.41 eV (46% of the mean size) in rev-vdW-DF2, 0.50 (55%) in r²SCAN+rVV10, 0.35 (39%) in optB88-vdW and 0.16 (18%) in RPBE. On average rev-vdW-DF2 put the 7 from the gas 0.56 eV (77%) too low, the 5 splittings on the surface 0.29 eV (31%) too low and the 3 recombinations 0.28 eV (22%) too high. In rev-vdW-DF2, 29 differences between them of over 0.2 eV (0.87 on average) were 58% off, and 86% had the right sign. So rev-vdW-DF2 missed our pass mark (0.2 eV and 25%, with differences under 50% off and 85% right in sign). RPBE met it. Trends between faces are barely tested. No measured case had a halogen, a precursor or a large ligand, or was on Mo or a silicide.", "In all 26 whole reactions that were checked against tabulated enthalpies (of metal halides, carbonyls and RuO₄), all four methods put the way from the gaseous precursor to the film too far uphill, by a mean 1.6 to 1.9 eV a molecule (47% to 57% of the mean size). Their spread doesn't show this error, and how it's shared among the steps is unknown.", "A random 162 steps were searched again on PET-MAD alone, about three times as hard and from another seed. In rev-vdW-DF2 its top was over 0.1 eV lower (about 14% of a typical barrier) in 24, and that much higher in 11. Only 10 of the lower ones were converged saddles that lead to the products, and those were at most 0.5 eV lower.", "As a test of the program alone, VASP made r²SCAN+rVV10 single points on the same structures for 1099 steps of smaller fragments without spin. Its barriers differed from our DFT code's by a mean 0.004 eV (0.6% of their mean size), and by at most 0.03."], "outcome": "The top is a saddle that was converged on DFT's forces, with a negative curvature along its mode. DFT relaxations from its two sides gave the structures before and after it. Those could stop at 0.05 eV/Å, so either may be a shelf and no true minimum.", "top_above_the_reactants_eV": {"rev-vdW-DF2": 1.87, "r²SCAN+rVV10": 1.95, "optB88-vdW": 1.91, "RPBE": 1.77, "range": "0.18 eV, 10% of their mean size (0.08 eV without RPBE)"}, "reaction_energy_eV": {"rev-vdW-DF2": 0.45, "r²SCAN+rVV10": 0.39, "optB88-vdW": 0.45, "RPBE": 0.54, "range": "0.15 eV, 33% of their mean size (0.06 eV without RPBE)", "signs": "agree"}, "rates": {"about": "By transition-state theory, at kT/h over the highest in free energy of the top and the two sides, with no tunnelling, diffusion or count of equivalent paths. Where two fragments meet, a constant is per site, and is to be multiplied by both coverages. The adsorbate's atoms vibrate harmonically on a rigid slab, with imaginary modes and those under 50 cm⁻¹ raised to that, which understates the entropy of what is loosely bound.", "°C": [200, 300, 400], "forward": {"rev-vdW-DF2_zero_point_change_to_the_top_eV": -0.18, "rev-vdW-DF2_prefactor_over_the_top_at_300_°C_per_s": "2.9e+13", "log10_rate_constant_per_s": {"rev-vdW-DF2": [-4.6, -1.4, 0.9], "r²SCAN+rVV10": [-5.4, -2.0, 0.4], "optB88-vdW": [-5.0, -1.7, 0.6], "RPBE": [-3.5, -0.5, 1.7], "range": [1.9, 1.5, 1.3], "range_without_RPBE": [0.8, 0.6, 0.5]}}, "backward": {"rev-vdW-DF2_zero_point_change_to_the_top_eV": -0.04, "rev-vdW-DF2_prefactor_over_the_top_at_300_°C_per_s": "1.1e+14", "log10_rate_constant_per_s": {"rev-vdW-DF2": [-0.7, 1.9, 3.8], "r²SCAN+rVV10": [-2.2, 0.7, 2.8], "optB88-vdW": [-1.1, 1.6, 3.5], "RPBE": [1.4, 3.6, 5.2], "range": [3.6, 2.9, 2.4], "range_without_RPBE": [1.5, 1.2, 1.0]}}}, "in_rev-vdW-DF2": {"apart": {"Ni(dmap)*": "Ni to 3 Ni and 4 Si; O to 1 Si", "Ni(CH3N(CH3)CHCH(CH3)O)*": "Ni to 3 Ni and 4 Si; O to 1 Si; C to 1 Si", "H*": "H to 1 Si"}, "along_the_path": {"before": {"eV_against_the_top_on_the_structures_mesh": -1.74, "parting_C9–H11_Å": 1.1, "bonded": "Ni to 3 Ni and 4 Si; O to 1 Si"}, "top": {"eV_against_the_top_on_the_structures_mesh": 0.0, "parting_C9–H11_Å": 1.53, "bonded": "Ni to 1 Ni and 2 Si; O to 1 Si"}, "after": {"eV_against_the_top_on_the_structures_mesh": -0.27, "parting_C9–H11_Å": 2.3, "bonded": "Ni to 1 Ni and 2 Si; O to 1 Si; H to 1 Si"}}, "at_the_top": {"bonds_to_the_slab_Å": {"Ni1–Si(s)": [2.31, 2.4], "Ni1–Ni(s)": [2.48], "O8–Si(s)": [1.69]}, "own_bonds_Å": {"C2–C6": 1.53, "C6–O8": 1.42, "Ni1–C9": 1.98, "C6–C9": 1.54, "Ni1–H11": 1.54, "Ni1–N12": 1.96, "C9–N12": 1.45, "N12–C13": 1.47, "N12–C17": 1.48}, "bader_charge_e": -0.6, "bader_charges_e": {"Ni1": 0.14, "C2": 0.03, "C6": 0.54, "O8": -1.34, "C9": 0.21, "N12": -0.98, "C13": 0.31, "C17": 0.3}, "work_function_eV": {"clean": 4.74, "with_it": 3.15}, "d_band_centre_of_the_bonded_atoms_when_clean_eV": -2.67, "largest_move_of_a_slab_atom_Å": 0.07, "wavenumbers_cm-1": "843i 57 60 82 103 124 145 162 196 205 213 227 238 264 291 326 359 413 432 521 579 645 676 793 869 935 1001 1011 1040 1073 1080 1108 1122 1143 1169 1265 1296 1317 1342 1354 1388 1414 1426 1431 1433 1444 1448 1455 1807 2838 2906 2913 2946 2955 3005 3009 3019 3029 3046 3081", "structure_Å": "Ni1 0.00 0.00 1.40; C2 -2.58 2.38 3.96; H3 -3.32 3.16 3.73; H4 -3.12 1.51 4.37; H5 -1.90 2.77 4.73; C6 -1.82 2.02 2.69; H7 -1.33 2.94 2.30; O8 -2.76 1.56 1.73; C9 -0.67 1.04 2.95; H10 0.00 1.44 3.72; H11 0.32 1.44 1.85; N12 -0.88 -0.38 3.12; C13 0.06 -1.04 4.04; H14 -0.25 -0.87 5.09; H15 1.08 -0.64 3.89; H16 0.07 -2.11 3.83; C17 -2.24 -0.95 3.22; H18 -2.91 -0.48 2.50; H19 -2.62 -0.81 4.25; H20 -2.17 -2.03 3.00; Ni(s) 1.03 -0.52 -0.79; Si(s) -0.88 -1.62 0.00; Si(s) 0.98 1.66 -0.01; Si(s) -2.78 1.70 0.05"}}, "run_times": ["a search for a fragment's poses with the learned potential PET-MAD (128 atoms): 1,087 s on 16 vCPUs (AMD EPYC).", "a search for a step's saddles with the learned potential PET-MAD (128 atoms): 2,240 s on 16 vCPUs (AMD EPYC).", "rev-vdW-DF2 search for a saddle and its ends in our DFT code, with the learned potential PET-MAD choosing the steps (128 atoms): 2,270 s on 16 vCPUs (Intel Xeon).", "rev-vdW-DF2 relaxation of a slab in our DFT code (108 atoms): 33 s on 16 vCPUs (AMD EPYC).", "rev-vdW-DF2 single point on a slab in our DFT code, with a search for lower electronic states, 3 runs (108 to 128 atoms): 26 to 393 s each on 16 vCPUs (AMD EPYC).", "r²SCAN+rVV10 single point on a slab in our DFT code, with a search for lower electronic states, 2 runs (108 to 128 atoms): 154 to 201 s each on 16 vCPUs (AMD EPYC).", "optB88-vdW single point on a slab in our DFT code, with a search for lower electronic states, 2 runs (108 to 128 atoms): 47 to 164 s each on 16 vCPUs (AMD EPYC).", "RPBE single point on a slab in our DFT code, with a search for lower electronic states, 2 runs (108 to 128 atoms): 34 to 255 s each on 16 vCPUs (AMD EPYC, Intel Xeon).", "searches for saddles and their ends with a learned potential, and not DFT (128 atoms): 20 s on one shared H100.", "rev-vdW-DF2 force constants of an adsorbate by finite differences in our DFT code, 4 runs (128 atoms): 539 to 2,680 s each on 16 vCPUs (AMD EPYC, Intel Xeon)."]}